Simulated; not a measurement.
{"formula": "CsNa2TcO4", "space_group": "I-42m", "property": "band gap", "method": {"name": "HSE06, without phonons or spin–orbit coupling", "program": "dft", "known_error": "In our one test on a magnet of a 4d or 5d metal HSE06's gap was about 2 eV wider than the measured one, and in 44 magnetic insulators of 3d metals it missed by 0.7 eV on average."}, "notes": ["Whether the gap is direct is judged in the zone of the magnetic cell, which is twice as large as the crystal's primitive cell and folds its bands.", "Excitations within a partly filled d shell can absorb light far below this gap.", "The remaining notes are on the crystal's structure and ground state.", "r²SCAN can choose the wrong magnetic order, or give one to a crystal that really has none."], "structure": {"cell": {"a": 5.99, "c": 7.866}, "sites": [["Cs", "2a", 0, 0, 0], ["Na", "4d", 0, 0.5, 0.25], ["Tc", "2b", 0, 0, 0.5], ["O", "8i", 0.1752, 0.1752, 0.3628]], "relaxed_in": "r²SCAN", "starting_structure": "a calculated one from the Alexandria database"}, "values": {"band_gap_eV": 2.68, "gap_type": "indirect", "least_direct_gap_eV": 2.94}, "ground_state": {"method": "r²SCAN", "program": "dft", "energy_above_hull_meV_per_atom": 50, "band_gap_eV": 1.48, "magnetic_order": "antiferromagnetic"}, "run_times": {"this_property": ["HSE06 single point with band energies (16 atoms, 32 k-points, bands at 1 k-point, spin-polarised): 21 s on 16 vCPUs (Intel Xeon)."]}}